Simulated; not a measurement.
{"fragment": "SiH3SiHSiH3", "formula": "Si3H7", "covered_by": "Cl*, 10 in the cell, or 6.3 a nm²", "face": "PtSi(011)", "about": "Part of a network of reactions for the thermal atomic layer deposition of PtSi on itself. The slab was cut from the crystal at rev-vdW-DF2's lattice (a = 5.657, b = 3.626, c = 5.967 Å), and is 8.2 Å thick, with its lowest 50% of atoms held and Si outermost. In rev-vdW-DF2 it had the lowest surface energy of 37 endings of 9 low-index faces that aren't polar, each in its smallest cell, at chemical potentials midway between those of the film's equilibria with its two neighbouring solids. In rev-vdW-DF2's tests of this slab with Cl, CO and an adatom, a finer k-mesh than the energies' moved an energy of adsorption by up to 0.02 eV (1.4%), and more held layers by 0.11 eV (9.7%), where the percentages are of those energies' mean size.", "method": "Plane-wave PAW DFT in our DFT code. rev-vdW-DF2 made the structures and vibrations, from starts that learned potentials proposed, and r²SCAN+rVV10, optB88-vdW and RPBE are single points on those structures. optB88-vdW is close kin to rev-vdW-DF2, so their agreement shows little. RPBE has no dispersion, so it binds large fragments too weakly, to the slab and to each other. A star marks what is adsorbed. Energies are electronic, with no zero-point energy unless they say so. PET-MAD ran with D3 dispersion. The slab is Pt48Si48, with its lowest 48 atoms held, in a cell of 1.58 nm² by 25 Å, with a dipole correction. Its k-mesh is 2×2 shifted for structures and 2×2 shifted for energies, which are extrapolated from a Gaussian smearing of 0.2 eV. Each energy had a search for lower electronic states. rev-vdW-DF2's also tested for a magnet, and the other methods have spin only where it found one. In a bond or a structure the slab's atoms are marked (s) and the layer's (l), and z is from the slab's highest atom under the layer alone. Atoms count as bonded within 1.22 times the sum of their covalent radii plus 0.1 Å, and hollows of different stacking aren't told apart. Wavenumbers are with the slab held still, so by the reduced mass the stretch of a bond to one of its atoms is too low, by up to about half where that atom is much the lighter. The layer is held still too, so the stretch of a heavy atom's bond to one of its light atoms can be several times too low. The layer's copies are spectators, and whatever the equation names is added to them. Every structure has that same count, which stay whole on the slab but are arranged anew, and its energy is taken against the layer alone, as its own search arranged it, which needn't be the lowest way. What is added can squeeze the spectators into the rest of a small cell, which can cost more than on a wide face at this coverage. Only a metal atom that is added, bare or in a complex, may bond to spectators, and not if one of its ligands is their like. Any other bond to one counts as another species, and so as another step. Whether such a layer would form, or last at a process's temperature, isn't tested here.", "the_layer_alone_in_rev-vdW-DF2": {"copies_by_their_bonds": {"Cl to 1 Si": 8, "Cl to 1 Pt and 1 Si": 2}}, "known_errors": ["Against 9 binding energies of H, O and small molecules on Ru, Rh and Ir, derived from measurements, the mean absolute error was 0.33 eV (29% of the mean size) in rev-vdW-DF2, 0.49 (43%) in r²SCAN+rVV10, 0.33 (29%) in optB88-vdW and 0.29 (25%) in RPBE. In rev-vdW-DF2, all of them were too strong. RPBE's error is mostly that of NH₃ and two alkanes, which it binds too weakly or not at all. In rev-vdW-DF2, 7 differences between them of over 0.2 eV (0.61 on average) were 25% off, and 100% had the right sign. So rev-vdW-DF2 missed our pass mark (0.2 eV and 25%, with differences under 50% off and 85% right in sign). Trends between faces are barely tested. No measured case had a halogen, a precursor or a large ligand, or was on Mo or a compound.", "That check is of clean faces. Among spectators only two values were checked, water's binding among O on Ru and CO's barrier to burning among O on Rh (with 0.44 of a layer, against the measured 0.5), and the mean absolute error was 0.18 eV (20% of the mean size) in rev-vdW-DF2, 0.33 (37%) in r²SCAN+rVV10, 0.18 (21%) in optB88-vdW and 0.27 (30%) in RPBE. These are too few for a pass.", "A lower arrangement may exist. A fragment that is no step's reactant has seldom had such a start.", "Of 161 random states and tops on covered faces, a search twice as long from another seed found one lower by over 0.1 eV for 29 (18%), by 1.12 eV at most, and only a higher one for 25. It found one for 1 of the 2 that had none.", "In 14 random cases with no spin in the narrower cells, VASP's r²SCAN+rVV10 gave the saddles' heights over their two ends within 0.008 eV of this program's on average (1.0% of their mean size), and 0.04 eV at worst."], "search": "The learned potential PET-MAD relaxed 120 starts, and then 96 changes to the lowest. Some were set aside, as it bonded to a spectator (16 starts); a spectator rose out of contact with the slab (5 starts); it broke up (2 starts). Another learned potential relaxed the lowest again. DFT relaxed 4 of the proposed structures.", "reaction": "3 SiH4(g) → SiH3SiHSiH3* + 2.5 H2(g)", "its_energy_eV": {"covered": {"rev-vdW-DF2": -0.01, "r²SCAN+rVV10": 0.02, "optB88-vdW": -0.04, "RPBE": 1.62, "range": "1.66 eV, 393% of their mean size (0.06 eV without RPBE)", "signs": "differ, but only by RPBE's"}, "clean": {"rev-vdW-DF2": -1.16, "r²SCAN+rVV10": -1.28, "optB88-vdW": -1.18, "RPBE": -0.35}}, "rise_from_the_clean_face_eV": {"rev-vdW-DF2": 1.15, "r²SCAN+rVV10": 1.3, "optB88-vdW": 1.14, "RPBE": 1.98, "range": "0.84 eV, 60% of their mean size (0.16 eV without RPBE)", "signs": "agree"}, "in_rev-vdW-DF2": {"bonded": "Si to 1 Pt", "bonded_on_the_clean_face": "Si to 1 Si", "bonds_to_the_slab_Å": {"Si5–Pt(s)": [2.47]}, "own_bonds_Å": {"Si1–H2": 1.49, "Si1–H3": 1.49, "Si1–H4": 1.5, "Si1–Si5": 2.36, "Si5–H6": 1.5, "Si5–Si7": 2.38, "Si7–H8": 1.5, "Si7–H9": 1.49, "Si7–H10": 1.49}, "bader_charge_e": 0.31, "bader_charges_e": {"Si1": 1.96, "Si5": 0.87, "Si7": 1.97}, "work_function_eV": {"the_layer_alone": 5.53, "with_it": 5.54}, "wavenumbers_cm-1": "64 84 106 109 139 165 232 252 291 394 415 453 491 513 535 680 705 828 848 899 906 924 926 2097 2108 2126 2148 2165 2179 2182", "to_the_nearest_spectators_Å": ["H6–Cl(l) 2.62", "H2–Cl(l) 2.95", "Si1–Cl(l) 3.19"], "structure_Å": "Si1 0.00 0.00 3.34; H2 -1.17 -0.92 3.39; H3 -0.39 1.36 3.82; H4 1.04 -0.54 4.27; Si5 1.29 -0.01 1.36; H6 1.47 -1.49 1.20; Si7 3.19 0.96 2.41; H8 3.97 1.86 1.50; H9 4.08 -0.12 2.92; H10 2.72 1.76 3.58; Pt(s) 0.83 0.77 -0.94; Cl(l) 3.70 -2.77 1.68; Cl(l) -2.22 -3.02 1.60; Cl(l) -2.37 0.97 1.44"}, "run_times": ["a search for a fragment's layers with the learned potential PET-MAD (120 atoms): 2,849 s on 16 vCPUs (AMD EPYC).", "anneals by molecular dynamics, and relaxations with a learned potential, and not DFT (106 atoms): 111 s on one shared H100.", "relaxations with a learned potential, and not DFT, 2 runs (106 to 116 atoms): 1 s each on one shared H100.", "rev-vdW-DF2 relaxation of a slab in our DFT code, 9 runs (106 to 116 atoms): 118 to 218 s each on 16 vCPUs (AMD EPYC, Intel Xeon).", "rev-vdW-DF2 single point on a slab in our DFT code, with a search for lower electronic states, 3 runs (106 to 116 atoms): 44 to 952 s each on 16 vCPUs (AMD EPYC, Intel Xeon).", "a search for a fragment's poses with the learned potential PET-MAD (106 atoms): 419 s on 16 vCPUs (AMD EPYC).", "a search for a fragment's poses among spectators with the learned potential PET-MAD (116 atoms): 1,319 s on 16 vCPUs (Intel Xeon).", "r²SCAN+rVV10 single point on a slab in our DFT code, with a search for lower electronic states, 2 runs (106 to 116 atoms): 267 to 338 s each on 16 vCPUs (AMD EPYC, Intel Xeon).", "optB88-vdW single point on a slab in our DFT code, with a search for lower electronic states, 2 runs (106 to 116 atoms): 45 to 69 s each on 16 vCPUs (AMD EPYC).", "RPBE single point on a slab in our DFT code, with a search for lower electronic states, 2 runs (106 to 116 atoms): 24 to 41 s each on 16 vCPUs (AMD EPYC).", "rev-vdW-DF2 force constants of an adsorbate by finite differences in our DFT code, 2 runs (116 atoms): 548 to 617 s each on 16 vCPUs (AMD EPYC)."]}